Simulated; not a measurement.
{"formula": "CaAl2GeO6", "space_group": "R-3", "property": "refractive index and optical absorption", "method": {"name": "r²SCAN by independent particles, moved to HSE06's gap, without excitons, local fields, phonons or spin–orbit coupling", "program": "dft", "known_error": "In our tests on 54 crystals with direct gaps over 1.2 eV, it missed the refractive index measured below the gap by 3% on average, while Abbe numbers were about a quarter too high, and absorption near the edge was often only half the measured."}, "notes": ["The onsets share the error of HSE06's gap. In our tests on 19 crystals other than halides to which it gave over 6 eV, HSE06 missed the measured gap, mostly an edge of absorption, by 0.65 eV on average, and was usually too narrow.", "The remaining notes are on the crystal's structure and ground state.", "The gap in r²SCAN is typically 20 to 30% too narrow, by our tests."], "structure": {"cell": {"a": 4.883, "c": 16.606}, "sites": [["Ca", "3a", 0, 0, 0], ["Al", "6c", 0, 0, 0.177], ["Ge", "3b", 0, 0, 0.5], ["O", "18f", 0.0049, 0.3449, 0.7737]], "relaxed_in": "r²SCAN", "starting_structure": "a calculated one from the Open Quantum Materials Database"}, "values": {"refractive_index_at_long_wavelengths": 1.69, "electronic_permittivity": 2.86, "refractive_index_at_589_nm": 1.71, "refractive_index_at_589_nm_by_polarisation": {"across c": 1.71, "along c": 1.7}, "birefringence_at_long_wavelengths": 0.008, "birefringence_at_589_nm": 0.008, "abbe_number": 66, "onset_of_direct_absorption_at_1_per_μm_eV": 6.72, "onset_above_band_gap_eV": 0.11, "onset_of_direct_absorption_at_10_per_μm_eV": 7.15, "direct_absorption_at_589_nm_per_μm": 0, "efficiency_of_an_ideal_solar_cell_0.5_μm_thick_by_direct_absorption_percent": 0.0}, "ground_state": {"method": "r²SCAN", "program": "dft", "energy_above_hull_meV_per_atom": 75, "magnetic_order": "none"}, "notes_on_the_results": {"notes": ["Every transition is moved up by 1.05 eV, which makes the least direct gap 6.71 eV, as in HSE06. The band gap in HSE06 is 6.61 eV, and without phonons nothing is absorbed between the two.", "The transition across r²SCAN's least direct gap, at Γ, is allowed: its Kane energy 2|p|²/m is 5.37 eV, as a mean over polarisations (8.1 across c and 0.00 along c). That is summed over the 2 transitions within about 0.03 eV of the lowest.", "Some polarisation reaches 1 per μm at 6.71 eV, and at 6.86 eV all of them do, a spread of 0.14 eV. By axis, it is first reached at 6.71 eV across c and 6.86 eV along c.", "Up to 14 eV, the mean ε₂, smoothed by 0.1 eV, has peaks of 1.7 at 8.2 eV, 2.3 at 9.7 eV, 3.8 at 11.4 eV and 3.4 at 12.3 eV."]}, "run_times": {"this_property": ["HSE06 single point (10 atoms, 4×4×4 k-mesh): 7 s on 16 vCPUs (AMD EPYC).", "r²SCAN single point with independent-particle optics (10 atoms, 196 k-points, 67 bands, k·p interpolation between the k-points): 32 s on 4 vCPUs (AMD EPYC).", "r²SCAN single point with independent-particle optics (10 atoms, 196 k-points, 1 k-point for the optics, 25 empty bands): 11 s on 4 vCPUs (AMD EPYC).", "Together these used 4.7 vCPU-minutes."]}}